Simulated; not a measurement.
{"subject": "Diffusion of one Cl adatom on monolayer MoS₂", "series": ["Adatoms on monolayer MoS₂, in which the adatom changes", "Cl adatoms on free-standing monolayers, in which the monolayer changes"], "substrate": "The cell has Mo₁₆S₃₂ and one adatom, in 12.69 × 12.69 Å at 60°, and is 18.6 Å high. The sheet is free-standing, with no atom held, and its unstrained r²SCAN+rVV10 lattice constant is 3.172 Å. The clean slab was relaxed in each semilocal method, also from one random shake, which found nothing lower by over 0.02 eV.", "method": {"r²SCAN+rVV10": "Plane-wave PAW in the DFT code, with a cutoff of 450 eV (the middle of a smooth one), 2 × 2 k-points centred on Γ, Gaussian smearing of 0.01 eV extrapolated to zero, and a dipole correction. Spin is collinear, with a free moment. Each site and saddle is converged to 0.03 eV/Å on DFT's own forces, and each saddle's DFT curvature along its path is negative or nearly zero, unless a doubt says otherwise. Forces had an SCF tolerance of 1e-6 eV an atom, which is looser than the default. Each energy had the default, and the program's search for lower electronic states.", "rev-vdW-DF2": "Converged in the same way at its own lattice constant (-0.1%), with a cutoff of 420 eV. Its points began at r²SCAN+rVV10's, and it had no search of its own for other sites or paths.", "PBEsol": "Converged in the same way at its own lattice constant (-1.0%), with a cutoff of 420 eV. Its points began at r²SCAN+rVV10's, and it had no search of its own for other sites or paths.", "HSE06+D3(BJ)": "Single points on r²SCAN+rVV10's structures, at 420 eV, with the search for lower electronic states. D3 has its published weights, under which its coefficients can jump along a path, so the barriers are HSE06's without it. Only each route's highest saddle was repeated.", "search": "The learned potential PET-MAD-S v1.6.0, corrected to this case's 17 r²SCAN+rVV10 points, proposed the structures. From 6 unlike places it found 1 site and traced 1 path between sites. Exchange with the surface's atoms isn't covered. Every energy here is DFT's, but which sites a saddle joins, and the stability of each point in other directions, rest on that corrected potential.", "left_out": "The energies have no zero-point or thermal part, and no spin–orbit coupling. The cell is neutral, and the surface has no defects but those named."}, "known_errors": ["Against 87 measured barriers on flat faces, mostly of metals, r²SCAN+rVV10's median error is 26% (0.08 eV), more often too high than too low, which misses our mark of 20%. Between cases that share an adatom or a substrate and differ by over 0.1 eV, it has the right order in 169 of 186 pairs, with a mean error of 47% of the mean difference. The measurements have errors too, and those of different laboratories sometimes differ severalfold. Only 9 of them aren't on metals (Ge(001), Si(001), TiO2(110), graphene), and there the median error is 31% (0.09 eV), or 26% in PBEsol.", "Against 26 measured adsorption energies of metal atoms, nearly all on metals, r²SCAN+rVV10's median error is 26% (0.53 eV; always guessing the measured median gives 15%), and it binds too strongly in 21. That misses our mark of 10%.", "A harder search from other starts, begun on another potential, was made for 10 random cases of this sort. It changed 1 of 8 barriers by over 0.03 eV (+0.03 eV), and 1 more had a value in only one of the searches. Rearranged structures are only met by chance, and it met one over 0.1 eV below the usual search's lowest in none of those cases. In one its lowest site was 0.4 eV (15%) higher.", "In 5 random cases on sheets, a wider cell changed barriers by a mean of 0.01 eV (2% of their mean size) and at most 0.02 eV, and adsorption energies by a mean of 0.03 eV (1% of their mean size) and at most 0.08 eV. In 1 case the larger cell gave no barrier."], "meanings": "An adsorption energy is from the clean slab and the free atom, and is negative where the atom binds. A barrier for hopping is the highest saddle on the lowest route that was found from the adatom's lowest site to a copy of it, less that site's energy. A structure counts as rearranged, and not as a site, if an atom of the slab has left its place, or if the adatom lies over 2 Å below where it would touch the slab from above (by covalent radii).", "energies_eV": {"barrier for hopping, in the easiest direction": {"r²SCAN+rVV10": 0.29, "rev-vdW-DF2": 0.231, "PBEsol": 0.26, "HSE06": 0.328}, "adsorption energy": {"r²SCAN+rVV10": -0.847, "rev-vdW-DF2": -0.978, "PBEsol": -1.025, "HSE06+D3(BJ)": -0.802}}, "agreement_between_methods": ["The barrier for hopping spans 0.097 eV among these 4 methods, or 35% of their mean size.", "The adsorption energy spans 0.223 eV among these 4 methods, or 24% of their mean size.", "They agree on the sign of each energy that more than one of them gives."], "rates_per_second": {"about": "At 25, 100, 250 and 400 °C, for crossing one copy of that saddle from the site that its barrier counts from, by transition-state theory with no tunnelling or recrossing. The prefactors haven't been checked against measurements, and an error of 0.1 eV in a barrier changes a rate 49-fold at 25 °C and 5.6-fold at 400 °C.", "hopping, in the easiest direction": {"prefactor": "6.2e12, 7.8e12, 1.1e13, 1.4e13 (assumed to be kT/h, so these rates may be tenfold off or more)", "r²SCAN+rVV10": "7.8e7, 9.4e8, 1.8e10, 9.5e10", "rev-vdW-DF2": "7.7e8, 5.9e9, 6.5e10, 2.6e11", "PBEsol": "2.5e8, 2.4e9, 3.4e10, 1.6e11", "HSE06": "1.8e7, 2.9e8, 7.5e9, 4.9e10", "fastest_over_slowest": "44, 20, 8.6, 5.3"}}, "routes_in_r²SCAN+rVV10": {"barrier for hopping, in the easiest direction": "Routes of this height span the whole plane. On the corrected potential one of them has 1 move, of 3.2 Å, and advances by (3.2, 0.0) Å."}, "sites_and_saddles_in_r²SCAN+rVV10": {"lowest site": {"place": "the site above S", "nearest_neighbours_A": "1 S at 2.41", "height_over_the_clean_slab's_outermost_atom_A": 2.36, "most_displaced_atom_of_the_slab": "S, by 0.05 Å", "adatom's_Bader_charge_e": -0.31, "adatom's_Hirshfeld_moment_muB": 0.49, "cell's_moment_muB": 1.0, "highest_filled_and_lowest_empty_level_at_the_sampled_k_points_from_the_vacuum_eV": {"r²SCAN+rVV10": [-6.29, -5.51], "HSE06+D3(BJ)": [-6.6, -5.22]}, "atoms_around_the_adatom_A": "Cl 0.00 0.00 0.00; S 0.01 0.00 -2.41; S -1.58 -2.75 -2.36; S -3.17 0.01 -2.36; S 1.59 -2.75 -2.36; S -1.58 2.76 -2.36; S 3.18 0.01 -2.36; S 1.59 2.76 -2.36"}, "saddle of the hop": {"energy_over_the_lowest_site_eV": 0.29, "place": "0.3 Å from a hexagon's centre", "nearest_neighbours_A": "1 S at 3.00, 1 S at 3.01, 1 S at 3.31", "height_over_the_clean_slab's_outermost_atom_A": 2.48, "most_displaced_atom_of_the_slab": "S, by 0.02 Å", "adatom's_Bader_charge_e": -0.33, "adatom's_Hirshfeld_moment_muB": 0.54, "cell's_moment_muB": 1.0, "highest_filled_and_lowest_empty_level_at_the_sampled_k_points_from_the_vacuum_eV": {"r²SCAN+rVV10": [-6.7, -6.4], "HSE06+D3(BJ)": [-6.83, -6.17]}, "adatom's_rough_share_of_the_motion_along_the_path": 0.94, "atoms_around_the_adatom_A": "Cl 0.00 0.00 0.00; S -1.56 -0.57 -2.50; S 1.58 -0.57 -2.50; S 0.01 2.18 -2.49; S 0.01 -3.31 -2.48; Mo 0.01 -1.48 -4.05"}}, "clean_surface": {"band_edges_on_a_Γ_centred_3x3_mesh_from_the_vacuum_eV": {"r²SCAN+rVV10": [-6.16, -4.39], "HSE06+D3(BJ)": [-6.38, -4.23]}, "the_same_at_the_k_points_of_the_adatom's_runs,_which_can_miss_the_edges": {"r²SCAN+rVV10": [-6.16, -4.21], "HSE06+D3(BJ)": [-6.42, -4.01]}}, "free_atom": {"moment_muB": {"r²SCAN+rVV10": 1.0, "rev-vdW-DF2": 1.0, "PBEsol": 1.0, "HSE06+D3(BJ)": 1.0}}, "run_times": ["r²SCAN+rVV10 scan of a sheet's lattice constant in the DFT code (3 atoms): 13 s on 8 vCPUs (AMD EPYC).", "r²SCAN+rVV10 relaxation of a clean slab (48 atoms): 111 s on 16 vCPUs (AMD EPYC).", "search for sites and paths on the learned potential PET-MAD-S v1.6.0 (49 atoms): 64 s on 8 vCPUs (AMD EPYC).", "r²SCAN+rVV10 single points that steer the search in the DFT code, 4 runs (49 atoms): 25 to 121 s each on 16 vCPUs (AMD EPYC, AMD EPYC 9R45, Intel Xeon).", "search for sites and paths on the learned potential PET-MAD-S v1.6.0, corrected to the DFT points so far, 3 runs (49 atoms): 67 to 163 s each on 8 vCPUs (AMD EPYC, Intel Xeon).", "r²SCAN+rVV10 points that settle a minimum, and its search for lower states, in the DFT code (49 atoms): 195 s on 16 vCPUs (Intel Xeon).", "r²SCAN+rVV10 points that settle a saddle, and its search for lower states, in the DFT code (49 atoms): 302 s on 16 vCPUs (AMD EPYC).", "r²SCAN+rVV10 single point of a clean slab, with the search for lower states, in the DFT code (48 atoms): 105 s on 16 vCPUs (AMD EPYC).", "r²SCAN+rVV10 states of a free atom in the DFT code (1 atoms): 175 s on 8 vCPUs (AMD EPYC).", "r²SCAN+rVV10 single point of a clean slab, for its band edges, in the DFT code (48 atoms): 6 s on one H200.", "r²SCAN+rVV10 single points for the adatom's vibrations in the DFT code, 2 runs (49 atoms): 170 to 220 s each on 16 vCPUs (Intel Xeon, Intel Xeon 6975P-C).", "rev-vdW-DF2 scan of a sheet's lattice constant in the DFT code (3 atoms): 16 s on 8 vCPUs (AMD EPYC).", "rev-vdW-DF2 relaxation of a clean slab, 2 runs (48 atoms): 12 to 43 s each on 16 vCPUs (AMD EPYC).", "rev-vdW-DF2 single point of a clean slab, with the search for lower states, in the DFT code (48 atoms): 37 s on 16 vCPUs (AMD EPYC).", "rev-vdW-DF2 states of a free atom in the DFT code (1 atoms): 169 s on 8 vCPUs (AMD EPYC 9755).", "rev-vdW-DF2 points that settle a minimum, and its search for lower states, in the DFT code (49 atoms): 83 s on 16 vCPUs (Intel Xeon).", "rev-vdW-DF2 points that settle a saddle, and its search for lower states, in the DFT code (49 atoms): 154 s on 16 vCPUs (Intel Xeon).", "PBEsol scan of a sheet's lattice constant in the DFT code (3 atoms): 12 s on 8 vCPUs (AMD EPYC).", "PBEsol relaxation of a clean slab, 2 runs (48 atoms): 7 to 41 s each on 16 vCPUs (AMD EPYC).", "PBEsol single point of a clean slab, with the search for lower states, in the DFT code (48 atoms): 29 s on 16 vCPUs (AMD EPYC).", "PBEsol states of a free atom in the DFT code (1 atoms): 29 s on 8 vCPUs (AMD EPYC).", "PBEsol points that settle a minimum, and its search for lower states, in the DFT code (49 atoms): 161 s on 16 vCPUs (AMD EPYC).", "PBEsol points that settle a saddle, and its search for lower states, in the DFT code (49 atoms): 178 s on 16 vCPUs (AMD EPYC 9755).", "HSE06+D3(BJ) single point of a clean slab, with the search for lower states, in the DFT code (48 atoms): 26 s on one H100.", "HSE06+D3(BJ) states of a free atom in the DFT code (1 atoms): 88 s on 8 vCPUs (AMD EPYC 9755).", "HSE06+D3(BJ) single point of a clean slab, for its band edges, in the DFT code (48 atoms): 9 s on one H100.", "HSE06+D3(BJ) single points, with the search for lower states, in the DFT code (49 atoms): 1,563 s on 32 vCPUs (AMD EPYC 9755)."]}